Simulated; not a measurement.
{"title": "A matched pair for the selective deposition of Mo: MoO₂Cl₂, with SiMe₃(NMe₂) as the inhibitor, on Mo(110) and on nitrided HfO₂", "precursor": "MoO₂Cl₂ [dichlorodioxomolybdenum]", "inhibitor": "SiMe₃(NMe₂) [(dimethylamino)trimethylsilane]", "co-reactant": "H₂ [hydrogen]", "series": ["Selective deposition: MoO₂Cl₂ [dichlorodioxomolybdenum], after SiMe₃(NMe₂) [(dimethylamino)trimethylsilane], on two surfaces. The first is bare Mo(110), and the second is each member in turn"], "method": "Plane-wave PAW DFT, on periodic slabs. Learned potentials quenched any glass and proposed the poses and paths, and r²SCAN+rVV10 refined the lowest, so it gives the structures, bond lengths and charges. The other functionals' energies are single points on those structures, with hybrids only where the slab has a gap. A lower pose or path may exist, and only a few sorts of first reaction were searched. On a layer those were up to three sorts at what is left of the surface, and one attack on the inhibitor.", "known_errors": "Such calculations failed our test of whether they predict a measured selectivity. A kinetic rule, which we fixed beforehand, turned their energies into a call of growth on one surface, on the other, or with no selectivity. It was right for 22 of 50 published cases (44%), where always saying “no selectivity” is right for 25. Of the 25 selective cases it got 6 and had 3 backwards, and it called 9 of the other 25 selective. Where all the functionals agreed it was right for 19 of 38. On 24 further cases it got 11, as does that same guess. This tests the slabs, the energies and that rule together, and says nothing of any one energy's accuracy. The simpler comparisons of rates that are given here weren't tested themselves, and neither they nor the methods' agreement should be read as a forecast of whether or where a film grows. Each surface is one small, ideal patch, which is taken to stay as it is. A rate is that of the most reactive site that was found, however scarce, so a face with few such sites can seem as reactive as one with many. Steps, grain boundaries, dirt, later reactions, the precursor's decomposition in the gas and the growth of nuclei are left out, so a ratio of first steps' rates isn't a film's selectivity. This method's transition states missed our check against measurements: r²SCAN+rVV10 put 18 of 19, mostly of small molecules on silicon and metals, lower against the gas than experiments do, and was off by 0.38 eV on average (76% of their mean size, or 3.7 decades in a rate at 250 °C), and rev-vdW-DF2 by 0.30 eV (59%). A second check judged r²SCAN+rVV10's mean errors by pass marks that we fixed beforehand. Its measurements are mostly of small molecules, and its desorptions mostly of weakly bound ones, near 200 K. The 55 free-energy barriers to desorption from metals were 22% off, mostly too high, which passes, but is no better than guessing one value for all (rev-vdW-DF2 was 30% off, mostly too low, and misses). Without Au and Ag r²SCAN+rVV10's error is 32%, which would miss. The 31 on bare oxides and graphite were 18% off, which passes (rev-vdW-DF2 was 29% off, and misses). The 20 prefactors of desorption were 1.5 decades off, mostly too high, which only just passes, but is no better than guessing one value for all. The 16 free-energy barriers to a first reaction on metals were 26% off, mostly too low, which misses (rev-vdW-DF2 was 26% off, mostly too low, and misses). The 14 free-energy barriers to a layer's decomposition on metals were 51% off, mostly too high, which misses, and is no better than guessing one value for all (rev-vdW-DF2 was 50% off, and misses). The worst was four times too high, in a perfect layer that left its fragments no free site, and 3 more layers gave no value. The 10 chances that a precursor reacts at a collision were 4.2 decades off, too high in 8, which misses, and is no better than guessing one value for all (rev-vdW-DF2 was 4.0 decades off, too high in 8, and misses). About half of those references are our estimates from the dose that saturates a face, whereas the calculation is for its best site. The 12 chances that H₂ or CH₄ reacts at a collision with a metal were 1.6 decades off, too high in 12, which passes (rev-vdW-DF2 was 1.0 decades off, too high in 10, and passes). The 43 full layers' densities were 27% off, which misses. On metals the outcome was right for 42 of 43 molecules that react on heating, and 18 of 27 that leave whole, which misses. Another 5 of its slowest cases hadn't ended. No rate was checked for a precursor of Mo, Ru or Hf, on a native oxide, or for any precursor on a layer. The nitrided HfO₂ slab isn't in its lowest form. The values here count from the slab as it was prepared, unless they say otherwise. We didn't test whether a state has taken a lower form.", "definitions": "Energies are electronic ones, in eV, with no zero-point term. A binding energy, a top and a reaction energy count from the surface and the molecule apart, and are negative where they lie lower. A reaction's top is its highest saddle, or what stands in for one, and its products may lie higher still. Its barrier is that top above the whole molecule's bound state, as it's given. No barrier was searched between that state and the gas or a path's start, so the desorption barrier is taken as the binding's size. A reaction's values are those of the site where its path was followed, and its product may lie lower at another. A table of the fastest reaction's rates takes each method's own fastest at each temperature. But on a layer each reaction's way in from the gas was followed too, and gives the top where it's the harder step. A layer's loss counts from the intact layer, with any co-reactant apart. It's that of one of the better-held molecules, so a weaker one may go sooner, and the last ones later. A method that has no value for it is given r²SCAN+rVV10's in the fates. Those and the uptakes are a freshly dosed layer's, before any co-reactant. A star marks what is bound to the surface, and ·H a molecule or ligand that has taken up a hydrogen.", "rates": {"about": "Rates are by transition-state theory, from each named method's energies on r²SCAN+rVV10's structures, with a value for each temperature. The spread is the range of the methods' logarithms. rev-vdW-DF2 and optB88-vdW are close kin, so their agreement shows little. Gases are ideal, with their translation, rigid rotation, symmetry number and spin. Calculated vibrations are r²SCAN+rVV10's harmonic ones, of the whole molecule and of the surface's light atoms that it engages. A small imaginary one counts as real, and any under 50 cm⁻¹ is raised to that. Vibrations from the clean face are r²SCAN+rVV10's harmonic ones for the same sort of state without the inhibitor, so they leave out any entropy that crowding takes. Estimated vibrations come from a rule of ours, which turns a gas's rigid motions into soft vibrations and is fitted to calculated ones, so their prefactors are only typical ones. On 919 calculated states, most of them outside that fit, it misses the free energy's thermal part by 12% on average (about 13-fold in a rate at 280 °C), and by far more with bulky ligands, so it's shifted to match a like calculated state where there is one. Every site is taken to cover 0.2 nm², to match the calculated one, to ignore its neighbours and to trap each molecule that strikes it while it's empty. Desorption follows from that by detailed balance. “At once” marks a constant over kT/h, about 10¹³ s⁻¹, where this theory fails and no spread is given. A reaction's rate is how fast an unreacted site is converted for good, if that were its only reaction. A product can fall back until its by-product leaves, or until a further step uses it up, which is assumed to take a second. Only the time that a site spends unreacted is counted, so a rate can exceed that step's. A reaction with no barrier, whose product lies below the bound molecule, is taken straight from the gas, with no wait as that molecule, so its rate is an upper limit. A layer's group that leaves as a molecule counts as lost only once it's in the gas. An H atom that splits off an arriving molecule on a metal is assumed not to return. The rate includes the wait for a molecule, so it can't exceed the collisions, and methods that all reach that limit may still differ on the barrier. Tunnelling, other conformers and a weakly bound molecule's free gliding are left out, so the spread isn't the whole error. These are single steps on an ideal face, and not rates of growth.", "celsius": [250, 400, 550], "pressures_Pa": {"precursor": 10, "inhibitor": 100, "co-reactant": 100}}, "surfaces": {"Mo(110)": {"is": "bare Mo(110)", "work_function_eV": {"r²SCAN+rVV10": 4.74}}, "nitrided HfO₂": {"is": "aminated monoclinic HfO₂(001), with 3.8 bridging NH₂ and 3.8 bridging OH per nm²", "slab's_band_edges_from_the_vacuum_eV": {"r²SCAN+rVV10": {"highest_filled": -6.02, "lowest_empty": -1.75}, "HSE06-D3(BJ)": {"highest_filled": -6.7, "lowest_empty": -1.33}}}}, "precursor_on_the_clean_surfaces": {"Mo(110)": {"cell": "1.12 nm², 64 atoms before the gas, 3×3 k-points and 540 eV", "doubts": ["Some of these results are doubtful; see the notes after them."], "whole_molecule": {"held_by": "4 bonds between its Mo and the face's Mo, 4 bonds between its O and the face's Mo and 5 bonds between its Cl and the face's Mo", "shortest_distances_Å": {"its Mo to the face's Mo": 2.39, "its O to the face's Mo": 1.91, "its Cl to the face's Mo": 2.51}, "its_most_stretched_bond": "Mo–Cl, by 27%", "bader_charge_of_the_bound_molecule_e": -2.42, "binding_energy_eV": {"r²SCAN+rVV10": -5.06, "rev-vdW-DF2": -4.54, "optB88-vdW": -4.52, "spread": "0.54 eV (11%)"}, "vibrations": "calculated", "desorption": {"log10_prefactor_per_second_at_400_C": 17.6, "log10_rate_constant_per_second": {"r²SCAN+rVV10": [-30.1, -19.5, -12.7], "rev-vdW-DF2": [-25.1, -15.5, -9.5], "optB88-vdW": [-24.9, -15.4, -9.4], "spread": [5.2, 4.1, 3.3]}}}, "fastest_reaction_by_r²SCAN+rVV10_at_400_C": {"equation": "MoO₂Cl₂ → MoO₂Cl* + Cl*", "doubts": ["Some of these results are doubtful; see the notes after them."], "sort": "scission of its Mo–Cl bond", "bader_charge_of_the_gas's_atoms_at_its_end_e": -2.71, "vibrations": "calculated", "notes_on_the_results": {"doubts": ["No barrier was found on the path to its product, so its rate is an upper limit.", "Its reaction energy is that of a lower form of the product, to which no way was calculated."]}}, "log10_rate_of_the_fastest_reaction_per_site_per_second": {"r²SCAN+rVV10": [4.2, 4.2, 4.1], "rev-vdW-DF2": [4.2, 4.2, 4.1], "optB88-vdW": [4.2, 4.2, 4.1], "spread": [0.0, 0.0, 0.0]}, "other_reactions": [{"equation": "MoO₂Cl₂ → MoOCl* + O* + Cl*, in which further bonds part too", "doubts": ["Some of these results are doubtful; see the notes after them."], "r²SCAN+rVV10": {"top_eV": -5.16}, "notes_on_the_results": {"doubts": ["Another proposed path, which might be lower, came to nothing in DFT.", "One of its bonds parts where no saddle was located, so its saddle is that of another stage.", "Bonds other than its own changed too, and the energies include that."]}}], "notes_on_the_results": {"doubts": ["The bound molecule has a bond far longer than in the gas (Mo–Cl, by 27%), so it's only loosely called whole.", "The single point of the bound molecule has a force of 0.18 eV/Å, where the run that made its structure had 0.02. That run had no spin, and the single point has moments."]}}, "nitrided HfO₂": {"cell": "1.06 nm², 128 atoms before the gas, 1×1 k-points and 540 eV", "doubts": ["Some of these results are doubtful; see the notes after them."], "whole_molecule": {"held_by": "1 bond between its Mo and the face's O, 1 bond between its Cl and the face's Hf, 1 hydrogen bond between its Cl and the face's H and 2 hydrogen bonds between its O and the face's H", "shortest_distances_Å": {"its Mo to the face's O": 1.98, "its Cl to the face's Hf": 2.71, "its Cl to the face's H": 2.44}, "its_most_stretched_bond": "Mo–Cl, by 17%", "bader_charge_of_the_bound_molecule_e": -0.25, "binding_energy_eV": {"r²SCAN+rVV10": -1.92, "rev-vdW-DF2": -1.52, "optB88-vdW": -1.68, "HSE06-D3(BJ)": -2.14, "ωB97M-V": -2.01, "spread": "0.62 eV (32%)"}, "vibrations": "calculated", "desorption": {"log10_prefactor_per_second_at_400_C": 17.7, "log10_rate_constant_per_second": {"r²SCAN+rVV10": [0.6, 4.4, 6.8], "rev-vdW-DF2": [4.5, 7.4, 9.3], "optB88-vdW": [2.8, 6.2, 8.3], "HSE06-D3(BJ)": [-1.6, 2.8, 5.5], "ωB97M-V": [-0.2, 3.8, 6.3], "spread": [6.1, 4.6, 3.8]}}}, "fastest_reaction_by_r²SCAN+rVV10_at_400_C": {"equation": "N–H* + MoO₂Cl₂ → N–MoO₂Cl* + HCl", "doubts": ["Some of these results are doubtful; see the notes after them."], "sort": "exchange of its Cl with the face's N–H", "lengths_at_its_top_Å": {"N–H, parting": 1.7, "H–Cl, forming": 1.38, "Mo–N, forming": 2.11}, "barrier_eV": {"r²SCAN+rVV10": 1.07, "rev-vdW-DF2": 1.09, "optB88-vdW": 1.11, "HSE06-D3(BJ)": 1.24, "ωB97M-V": 1.15, "spread": "0.17 eV (16%)"}, "top_eV": {"r²SCAN+rVV10": -0.85, "rev-vdW-DF2": -0.43, "optB88-vdW": -0.57, "HSE06-D3(BJ)": -0.9, "ωB97M-V": -0.86, "spread": "0.47 eV (55%)"}, "reaction_energy_with_the_by_product_in_the_gas_eV": {"r²SCAN+rVV10": -0.62, "rev-vdW-DF2": -0.32, "optB88-vdW": -0.42, "HSE06-D3(BJ)": -0.72, "ωB97M-V": -0.71, "spread": "0.40 eV (65%)"}, "desorption_barrier_of_the_by_product_eV": {"r²SCAN+rVV10": 0.65, "rev-vdW-DF2": 0.54, "optB88-vdW": 0.59, "HSE06-D3(BJ)": 0.6, "ωB97M-V": 0.54, "spread": "0.11 eV (17%)"}, "vibrations": "calculated", "log10_prefactor_per_second_at_400_C": 12.6, "notes_on_the_results": {"doubts": ["One of its bonds parts where no saddle was located, so its saddle is that of another stage."]}}, "log10_rate_of_the_fastest_reaction_per_site_per_second": {"r²SCAN+rVV10": [3.3, 4.1, 3.8], "rev-vdW-DF2": [3.1, 2.4, 1.9], "optB88-vdW": [3.5, 3.6, 2.9], "HSE06-D3(BJ)": [1.8, 3.9, 3.9], "ωB97M-V": [2.7, 4.1, 3.8], "spread": [1.7, 1.7, 2.0]}, "other_reactions": [{"equation": "MoO₂Cl₂ → MoO₂Cl* + Cl*", "doubts": ["Its top is the highest structure on the lowest way through all that DFT's search calculated, and may be no true saddle."], "r²SCAN+rVV10": {"top_eV": -1.48, "reaction_energy_eV": -1.81}, "notes_on_the_results": {"doubts": ["At 400 °C its product mostly falls back."]}}, {"equation": "O–H* + MoO₂Cl₂ → O–MoO₂Cl* + HCl", "doubts": ["Some of these results are doubtful; see the notes after them."], "r²SCAN+rVV10": {"top_eV": -0.72, "reaction_energy_with_the_by_product_in_the_gas_eV": -0.73}, "notes_on_the_results": {"doubts": ["Another proposed path, which might be lower, came to nothing in DFT.", "Its saddle is very loose, or another motion's.", "A path with a saddle 0.55 eV lower was passed over, for its poorer product or its other stages."]}}, {"equation": "MoO₂Cl₂ → MoO₂Cl(H)* + Cl*, with what it took from the face in brackets, in which further bonds part too", "doubts": ["Some of these results are doubtful; see the notes after them."], "r²SCAN+rVV10": {"top_eV": -0.69, "reaction_energy_eV": -1.78}, "notes_on_the_results": {"doubts": ["At 400 °C its product mostly falls back.", "Its saddle is very loose, or another motion's.", "Bonds other than its own changed too, and the energies include that.", "A path with a saddle 0.32 eV lower was passed over, for its poorer product or its other stages."]}}], "notes_on_the_results": {"doubts": ["D3's coefficients for Mo switch near these structures, by a step of about 0.11 eV for each such atom, so HSE06-D3(BJ)'s values are less sure."]}}}, "inhibitor_on_the_clean_surfaces": {"Mo(110)": {"cell": "1.12 nm², 64 atoms before the gas, 3×3 k-points and 510 eV", "whole_molecule": {"held_by": "1 bond between its N and the face's Mo", "shortest_distances_Å": {"its N to the face's Mo": 2.45}, "its_most_stretched_bond": "Si–N, by 5%", "bader_charge_of_the_bound_molecule_e": -0.12, "binding_energy_eV": {"r²SCAN+rVV10": -1.33, "rev-vdW-DF2": -1.1, "optB88-vdW": -1.15, "spread": "0.23 eV (17%)"}, "vibrations": "calculated", "desorption": {"log10_prefactor_per_second_at_400_C": 18.3, "log10_rate_constant_per_second": {"r²SCAN+rVV10": [6.1, 8.9, 10.6], "rev-vdW-DF2": [8.4, 10.6, 12.0], "optB88-vdW": [7.9, 10.3, 11.7], "spread": [2.3, 1.7, 1.4]}}}, "fastest_reaction_by_r²SCAN+rVV10_at_400_C": {"equation": "SiMe₃(NMe₂) → C₅H₁₄NSi* + H*, by C–H scission", "doubts": ["Some of these results are doubtful; see the notes after them."], "sort": "scission of one of its C–H bonds", "lengths_at_its_top_Å": {"C–H, parting": 1.43}, "bader_charge_of_the_gas's_atoms_at_its_end_e": -1.11, "barrier_eV": {"r²SCAN+rVV10": 0.41, "rev-vdW-DF2": 0.4, "optB88-vdW": 0.48, "spread": "0.08 eV (20%)"}, "top_eV": {"r²SCAN+rVV10": -0.92, "rev-vdW-DF2": -0.7, "optB88-vdW": -0.67, "spread": "0.25 eV (27%)"}, "vibrations": "calculated", "log10_prefactor_per_second_at_400_C": 12.0, "notes_on_the_results": {"doubts": ["By r²SCAN+rVV10 at 400 °C its H could return within a second, so its rate holds only if that H is carried off.", "Its reaction energy is that of a lower form of the product, to which no way was calculated."]}}, "log10_rate_of_the_fastest_reaction_per_site_per_second": {"r²SCAN+rVV10": [5.3, 5.2, 4.7], "rev-vdW-DF2": [5.3, 4.4, 3.5], "optB88-vdW": [5.2, 4.2, 3.3], "spread": [0.1, 1.0, 1.4]}, "other_reactions": [{"equation": "SiMe₃(NMe₂) → SiC₄H₁₂N* + CH₃*", "doubts": ["Some of these results are doubtful; see the notes after them."], "r²SCAN+rVV10": {"top_eV": -0.85}, "notes_on_the_results": {"doubts": ["At 400 °C its product mostly falls back.", "Its reaction energy is that of a lower form of the product, to which no way was calculated."]}}, {"equation": "SiMe₃(NMe₂) → SiMe₃* + NMe₂*", "doubts": ["Some of these results are doubtful; see the notes after them."], "notes_on_the_results": {"doubts": ["No path was found.", "On its path the molecule comes near its periodic image, so the values include that contact."]}}]}, "nitrided HfO₂": {"cell": "1.06 nm², 128 atoms before the gas, 1×1 k-points and 540 eV", "whole_molecule": {"held_by": "1 hydrogen bond between its N and the face's H", "shortest_distances_Å": {"its N to the face's H": 2.1}, "bader_charge_of_the_bound_molecule_e": 0.02, "binding_energy_eV": {"r²SCAN+rVV10": -0.72, "rev-vdW-DF2": -0.6, "optB88-vdW": -0.81, "HSE06-D3(BJ)": -0.86, "ωB97M-V": -0.77, "spread": "0.26 eV (36%)"}, "vibrations": "calculated", "desorption": {"log10_prefactor_per_second_at_400_C": 17.2, "log10_rate_constant_per_second": {"r²SCAN+rVV10": [11.5, 12.8, "at once"], "rev-vdW-DF2": [12.7, "at once", "at once"], "optB88-vdW": [10.6, 12.1, 13.0], "HSE06-D3(BJ)": [10.2, 11.8, 12.7], "ωB97M-V": [11.0, 12.4, "at once"], "spread": [2.5, null, null]}}}, "fastest_reaction_by_r²SCAN+rVV10_at_400_C": {"equation": "O–H* + SiMe₃(NMe₂) → O–SiMe₃* + HNMe₂", "doubts": ["Its top is the highest structure on the lowest way through all that DFT's search calculated, and may be no true saddle.", "Some of these results are doubtful; see the notes after them."], "sort": "exchange of its NMe₂ with the face's O–H", "lengths_at_its_top_Å": {"O–H, parting": 1.65, "H–N, forming": 1.07, "Si–O, forming": 2.31}, "barrier_eV": {"r²SCAN+rVV10": 1.15, "rev-vdW-DF2": 1.19, "optB88-vdW": 1.17, "HSE06-D3(BJ)": 1.31, "ωB97M-V": 1.12, "spread": "0.19 eV (17%)"}, "top_eV": {"r²SCAN+rVV10": 0.43, "rev-vdW-DF2": 0.59, "optB88-vdW": 0.35, "HSE06-D3(BJ)": 0.45, "ωB97M-V": 0.35, "spread": "0.24 eV (56%)"}, "reaction_energy_with_the_by_product_in_the_gas_eV": {"r²SCAN+rVV10": -0.18, "rev-vdW-DF2": -0.06, "optB88-vdW": -0.22, "HSE06-D3(BJ)": -0.29, "ωB97M-V": -0.26, "spread": "0.23 eV (128%)"}, "desorption_barrier_of_the_by_product_eV": {"r²SCAN+rVV10": 0.37, "rev-vdW-DF2": 0.3, "optB88-vdW": 0.42, "HSE06-D3(BJ)": 0.39, "ωB97M-V": 0.38, "spread": "0.12 eV (32%)"}, "vibrations": "calculated", "log10_prefactor_per_second_at_400_C": 9.5, "notes_on_the_results": {"doubts": ["An approximate top stands in for its transition state, so its rate is rough."]}}, "log10_rate_of_the_fastest_reaction_per_site_per_second": {"r²SCAN+rVV10": [-8.3, -7.0, -6.2], "rev-vdW-DF2": [-9.8, -8.2, -7.2], "optB88-vdW": [-7.5, -6.5, -5.8], "HSE06-D3(BJ)": [-8.4, -7.2, -6.3], "ωB97M-V": [-7.5, -6.4, -5.7], "spread": [2.3, 1.8, 1.5]}, "other_reactions": [{"equation": "SiMe₃(NMe₂) → SiMe₃* + NMe₂*", "r²SCAN+rVV10": {"top_eV": 0.25, "reaction_energy_eV": 0.06}, "notes_on_the_results": {"doubts": ["At 400 °C its product mostly falls back."]}}, {"equation": "N–H* + SiMe₃(NMe₂) → N–SiMe₃* + HNMe₂", "r²SCAN+rVV10": {"top_eV": 0.82, "reaction_energy_with_the_by_product_in_the_gas_eV": -0.28}, "notes_on_the_results": {"doubts": ["A path with a saddle 0.75 eV lower was passed over, for its poorer product or its other stages."]}}]}}, "inhibitor_layers": {"Mo(110)": {"form": "a layer of SiC₅H₁₄N from SiMe₃(NMe₂), held by C–Mo and N–Mo bonds (SiMe₃(NMe₂) → SiC₅H₁₄N* + ½ H₂)", "molecules_in_the_cell": 3, "molecules_per_nm2": 2.0, "height_Å": 5.5, "bonds_to_the_face": {"C–Mo": {"for_each_molecule": 2.3, "mean_Å": 2.36}, "N–Mo": {"for_each_molecule": 1.0, "mean_Å": 2.44}}, "share_of_the_face_hidden_from_above": 0.82, "widest_opening_from_above_Å": 1.9, "widest_opening_with_one_missing_Å": 7.2, "energy_of_adding_the_first_eV": {"r²SCAN+rVV10": -1.64, "rev-vdW-DF2": -1.46, "optB88-vdW": -1.42, "spread": "0.22 eV (13%)"}, "loss_by_heat": {"equation": "C₅H₁₄NSi* → CH₂* + C₄H₁₂NSi*", "doubts": ["Only the scission of one of each molecule's Si–C bonds was searched. Its other bonds may part far sooner.", "Some of these results are doubtful; see the notes after them."], "top_eV": {"r²SCAN+rVV10": 0.28, "rev-vdW-DF2": 0.26, "optB88-vdW": 0.36, "spread": "0.10 eV (36%)"}, "vibrations": "calculated and estimated", "log10_rate_of_crossing_its_top_per_molecule_per_second": {"r²SCAN+rVV10": [10.1, 10.6, 11.0], "rev-vdW-DF2": [10.3, 10.8, 11.1], "optB88-vdW": [9.4, 10.1, 10.5], "spread": [0.9, 0.7, 0.6]}, "notes_on_the_results": {"doubts": ["By r²SCAN+rVV10 at 400 °C its product mostly falls back, so its rate of crossing is an upper limit on its decomposing by this path.", "In C₅H₁₄NSi* → CH₂* + C₄H₁₂NSi* nothing was followed to the gas. Its products lie where the path ended, which may be far above their lowest places. So the molecule may decompose nearly as fast as it crosses that top."]}}, "loss_by_H₂": {"equation": "C₅H₁₄NSi* + H₂ → SiMe₃(NMe₂) + H*", "doubts": ["Some of these results are doubtful; see the notes after them."], "reaction_energy_with_the_by_product_in_the_gas_eV": {"r²SCAN+rVV10": 0.46, "rev-vdW-DF2": 0.46, "optB88-vdW": 0.58, "spread": "0.12 eV (26%)"}, "vibrations": "calculated", "notes_on_the_results": {"doubts": ["Its path passes through a minimum at -1.47 eV in r²SCAN+rVV10, and its rate includes the wait there, with another state's vibrations standing in for that minimum's.", "This is of H₂'s binding. The bound molecule has a bond far longer than in the gas (H–H, by 25%), so it's only loosely called whole.", "The layer is crowded, in that its weakest molecule gains 0.4 eV less than a lone one in r²SCAN+rVV10. Any one molecule's loss can relieve that, so a fast loss may only thin the layer."]}}}, "nitrided HfO₂": {"no_layer": "No layer was built, since by r²SCAN+rVV10 the whole molecule leaves within a second even at 100 °C, and no reaction that was found would leave a lasting product within an hour at 1 kPa and up to 400 °C."}}, "precursor_on_a_layer_with_one_molecule_missing": {"Mo(110)": {"note": "These take the layer as given, though r²SCAN+rVV10 doesn't show it to stay at 250 or 400 or 550 °C.", "cell": "1.54 nm², with 130 atoms in the slab and its layer, 2×2 k-points and a cutoff of 540 eV", "not_searched": ["No further reaction was searched, since in the learned potential the precursor reacts freely with the face itself."], "whole_molecule": {"held_by": "bonding of its Mo to the face's Mo, bonding of its O to the face's Mo and bonding of its Cl to the face's Mo", "shortest_distances_Å": {"its Mo to the face's Mo": 2.47}, "height_of_its_Mo_above_the_undisturbed_layer's_highest_heavy_atom_Å": -2.9, "bader_charge_of_the_bound_molecule_e": -2.63, "binding_energy_eV": {"r²SCAN+rVV10": -5.57, "rev-vdW-DF2": -5.04, "optB88-vdW": -5.07, "spread": "0.53 eV (10%)"}, "vibrations": "estimated", "desorption": {"log10_prefactor_per_second_at_400_C": 18.2, "log10_rate_constant_per_second": {"r²SCAN+rVV10": [-34.4, -22.7, -15.3], "rev-vdW-DF2": [-29.3, -18.7, -12.0], "optB88-vdW": [-29.6, -18.9, -12.2], "spread": [5.1, 4.0, 3.3]}}}, "fastest_reaction_by_r²SCAN+rVV10_at_400_C": {"equation": "MoO₂Cl₂ → MoO₂Cl* + Cl*", "doubts": ["Some of these results are doubtful; see the notes after them."], "sort": "scission of its Mo–Cl bond", "vibrations": "from the clean face and estimated", "notes_on_the_results": {"doubts": ["No barrier was found on the path to its product. By r²SCAN+rVV10 at 400 °C its product mostly falls back, so its rate rests on the assumed further step, and would be higher if that is quicker, as when its parts move apart on the metal or one of them desorbs.", "That nothing hinders its way from the gas is the learned potential's finding alone."]}}, "log10_rate_of_the_fastest_reaction_per_site_per_second": {"r²SCAN+rVV10": [-1.2, -1.0, -0.8], "rev-vdW-DF2": [-1.2, -0.9, -0.8], "optB88-vdW": [-1.1, -0.8, -0.7], "spread": [0.1, 0.2, 0.1]}}}, "comparison": {"about": "These are calculated steps on ideal slabs, and no forecast of whether or where a film grows, even where the methods agree. A rule that we built on such steps called 22 of 50 published cases of selective deposition rightly (44%), where always saying “no selectivity” gets 25. What follows comes from the same states as the rates above. The precursor's uptake is how often an empty site gains it for at least a second. Where the bound molecule stays that long, every collision is assumed to count, less any that a calculated saddle before that state turns back. Otherwise it's the collisions times the chance of its likeliest reaction that leaves its central atom there. It has a range where a product can fall back or carry that atom off, or where the whole molecule, if it ignored its neighbours, would fill most sites but leaves within a second, as the further step that uses that state up takes a second or no time. Where r²SCAN+rVV10 has a by-product leave within that second, its calculated exit is the further step, and gives no range. By our own criterion the inhibitor stays where a lone molecule takes the layer's form within 100 s at 100 Pa, and then can't return to the gas within a second. A form that loses an H to a metal, or an acidic one to a bare metallic nitride's N or a metal's adsorbed O (whose hop to the metal is assumed), stays instead unless it's over 0.2 eV uphill in free energy, with that H adsorbed or gone as H₂ at 0.1 Pa, and always where we lack the H's energy. The layer is then taken to be complete, unless heat removes one of its molecules, or takes one over the top of a scission on a metal (other than a β hydrogen's), within a second, which may only thin it, and the precursor then has no rate. Nor has it where a form that wouldn't last crosses such a top, or loses one of two fragments other than H, sooner than it returns to the gas. Otherwise, where no form stays the surface is taken to be clean, though a few molecules may still break there, and where only another form does, whose layer wasn't calculated, the precursor has no rate. A layer is full by our own cut-off on what a further molecule gains, and a missing molecule's site is as it was before the inhibitor came. Further bonds, cross-links and reactions of a molecule's leftover ligands are left out, and only a few sorts of loss were searched. A form that has given off a by-product is assumed not to return, though on a hydroxylated oxide it might, by taking a neighbouring OH's proton.", "the_inhibitor's_fate": {"Mo(110)": {"note": "These leave out a possible way of decomposing, which wasn't searched.", "r²SCAN+rVV10": ["thins or decomposes", "thins or decomposes", "thins or decomposes"], "rev-vdW-DF2": ["thins or decomposes", "thins or decomposes", "thins or decomposes"], "optB88-vdW": ["thins or decomposes", "thins or decomposes", "thins or decomposes"]}, "nitrided HfO₂": {"r²SCAN+rVV10": ["reacts too slowly to stay", "reacts too slowly to stay", "reacts too slowly to stay"], "rev-vdW-DF2": ["reacts too slowly to stay", "reacts too slowly to stay", "reacts too slowly to stay"], "optB88-vdW": ["reacts too slowly to stay", "reacts too slowly to stay", "reacts too slowly to stay"], "HSE06-D3(BJ)": ["reacts too slowly to stay", "reacts too slowly to stay", "reacts too slowly to stay"], "ωB97M-V": ["reacts too slowly to stay", "reacts too slowly to stay", "reacts too slowly to stay"]}}, "log10_of_the_precursor's_uptake_on_Mo(110)_over_that_on_nitrided HfO₂": {"without the inhibitor": {"r²SCAN+rVV10": [0.0, 0.0, 0.3], "rev-vdW-DF2": [0.9, "0.0 to 1.8", "0.2 to 2.3"], "optB88-vdW": [0.1, 0.6, "0.0 to 1.2"], "spread": [0.9, 1.8, 2.0]}}, "at_400_C": {"without the inhibitor": "By r²SCAN+rVV10, on Mo(110) the precursor binds by 5.1 eV and stays, and is assumed to be taken up at every collision, which is an upper limit, as any barrier on its way in is left out. On Mo(110) its bound state already has a bond far longer than in the gas, and so is partly reacted. On nitrided HfO₂ the precursor is taken up by reacting (N–H* + MoO₂Cl₂ → N–MoO₂Cl* + HCl), at about 10^4 s⁻¹. On nitrided HfO₂ part of that reaction's way has no calculated top, so the rate may be too high. Its calculated uptake is within tenfold on the two by r²SCAN+rVV10 and optB88-vdW, but left undecided between the two by rev-vdW-DF2. It's over 1 s⁻¹ on both by all 3 methods."}}, "run_times": {"about": "Measured hours of all the calculations that this pair draws on, most of which other records share. A card is a GPU.", "programs": ["dft", "dft", "PET-MAD-S 1.6.0", "simple-dftd3 1.7"], "r²SCAN+rVV10": {"core_hours": 1837.35}, "rev-vdW-DF2": {"core_hours": 132.62}, "optB88-vdW": {"core_hours": 127.29}, "HSE06-D3(BJ)": {"core_hours": 150.66}, "ωB97M-V": {"core_hours": 411.84, "card_hours": 0.01}, "searches, and other runs": {"core_hours": 492.73, "card_hours": 0.31}}}